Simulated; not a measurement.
{"formula": "Ta5As4", "space_group": "I4/m", "property": "orbital make-up of the electronic states", "method": {"name": "r²SCAN, with Löwdin's projections of the states", "program": "our DFT code", "known_error": "In our tests on 61 crystals, our DFT code and VASP agreed within 0.05 eV on a centre and 1 point on a share nine times in ten, but another choice of orbitals often changes a share by 10 to 60% of itself, and typically moves a centre by 0.1 eV, or by 0.3 for an early metal's d and 0.7 for a metal's p."}, "notes": ["Our DFT code projects the states on free atoms' orbitals, made orthogonal by Löwdin's method, and our own script averages over energy, so counts and shares are approximate.", "A shell's centre is the mean energy of the middle 80% of its filled states, over all its element's atoms, and its marks are the means around their 10% and 90% points. Its count includes its share of the bonds, so a formally empty shell has one too.", "Energies are from the Fermi level, and states are counted down to −17 eV. A shell may have gaps between its marks, so its centre is a mean and needn't be a level. Weight in a distant band can pull a mark far out, and the centre too.", "Densities of states are of both spins, and are converged to about 5%, except beside narrow peaks and in dips. Those at the Fermi level are averaged over about 0.1 eV, so beside a steep edge they take in its tail.", "The rest of the states lies in shells that aren't named, such as most elements' outer s, or in no orbital, as between the atoms. Most metals' empty p shells aren't projected on, so their neighbours' counts and shares take in part of that weight.", "These states are calculated without spin–orbit coupling, which would split Ta 5d."], "structure": {"cell": {"a": 9.837, "c": 3.446}, "sites": [["Ta", "2a", 0, 0, 0], ["Ta", "8h", 0.3054, 0.3686, 0], ["As", "8h", 0.0526, 0.2826, 0]], "relaxed_in": "r²SCAN", "starting_structure": "a measured one from the Crystallography Open Database"}, "values": {"filled_shells": {"Ta 5d": {"electrons_per_atom": 4.1, "centre_eV": -2.61, "lower_mark_eV": -6.9, "upper_mark_eV": -0.7}, "As 4s": {"electrons_per_atom": 1.6, "centre_eV": -11.5, "lower_mark_eV": -12.6, "upper_mark_eV": -6.3}, "As 4p": {"electrons_per_atom": 3.5, "centre_eV": -3.78, "lower_mark_eV": -6.0, "upper_mark_eV": -1.6}}, "states_at_the_fermi_level_per_eV_per_atom": 0.29, "mean_states_per_eV_per_atom_in_ranges_from_the_fermi_level": {"−1.5 to 0 eV": 0.63, "−0.3 to 0 eV": 0.31, "0 to 0.3 eV": 0.33, "0 to 1.5 eV": 0.37}, "shares_at_the_fermi_level_percent": {"Ta 5d": 77, "As 4p": 17, "As 4s": 1, "the rest": 5}, "states_at_the_fermi_level_per_eV_per_atom_of_its_element": {"Ta 5d": 0.41, "As 4s": 0.008, "As 4p": 0.11}}, "ground_state": {"method": "r²SCAN", "program": "our DFT code", "energy_above_hull_meV_per_atom": 0, "magnetic_order": "none"}, "notes_on_the_results": {"notes": ["Within 1.5 eV of the Fermi level the density of states, per eV and atom and averaged over about 0.1 eV, is highest (0.99) at −1.40 eV. It stays above half of that from −1.88 to −0.43 eV. Within 1.5 eV of the Fermi level it is lowest (0.26) at +0.90 eV."]}, "run_times": {"this_property": ["Our DFT code, r²SCAN single point with density of states (9 atoms, 11×11×11 k-mesh, 20×20×20 k-mesh for the density of states): 2.4 min on 16 vCPUs (Intel Xeon)."]}}